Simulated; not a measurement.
{"formula": "La3TaO7", "space_group": "P-1", "property": "Seebeck coefficient against doping and temperature", "of": {"carriers": "holes"}, "method": {"name": "Boltzmann equation at a constant relaxation time, on HSE06's bands with spin–orbit coupling, as our own script fitted them to its levels and r²SCAN's", "program": "The DFT code and BoltzTraP2 26.3.1", "known_error": "In our only tests with gaps over 1 eV in r²SCAN, on three oxides and TiCoSb, whose gaps reach 2.2 eV, it fell short of all 14 measured coefficients, typically by a third."}, "notes": ["BoltzTraP2 interpolated the bands from 293 k-points that symmetry leaves distinct, and misses further points near the edges by about 1 meV.", "Each mass is that of one parabolic band with as many holes and the same conductivity or Seebeck coefficient.", "The values without an axis are for grains of all orientations side by side. In so low a symmetry the axes are the conductivity's principal ones, which are found anew at each doping and temperature.", "While one sign of carrier conducts, the coefficient depends on how the relaxation time changes with energy, and not on its length. The second set of values has scattering in proportion to the density of states, which in doped crystals missed measurements by more, nearly always falling short, and sometimes had the wrong sign.", "Doping only moves the Fermi level in the static crystal's bands, which is crude at 10²¹ per cm³. Phonon drag and polarons are left out, and whether the crystal can be so doped or so heated isn't calculated.", "The remaining notes are on the crystal's structure and ground state.", "In a wide-gap oxide of Ti, V, Nb, Ta, Mo or W, the gap in r²SCAN is typically 0 to 15% below the measured edge of absorption, by our tests."], "caution": "Some of these results are doubtful; see the notes after them.", "values": {"net_doping_per_cm3": [1e+18, 1e+19, 1e+20, 1e+21], "seebeck_coefficient_microvolt_per_K": {"300 K": [757, 559, 362, 174], "600 K": [819, 621, 423, 225], "900 K": [848, 650, 452, 253]}, "seebeck_coefficient_with_scattering_by_density_of_states_microvolt_per_K": {"300 K": [685, 487, 293, 127], "600 K": [801, 603, 406, 217], "900 K": [844, 645, 447, 251]}, "seebeck_coefficient_by_axis_microvolt_per_K": {"best conducting": {"300 K": [744, 546, 348, 152], "600 K": [798, 600, 401, 203], "900 K": [832, 633, 435, 238]}, "second": {"300 K": [753, 554, 358, 176], "600 K": [822, 624, 425, 228], "900 K": [848, 650, 451, 250]}, "third": {"300 K": [806, 608, 411, 222], "600 K": [854, 655, 457, 256], "900 K": [873, 674, 476, 276]}}, "conductivity_over_relaxation_time_1e18_per_ohm_m_s": {"300 K": [0.0042, 0.042, 0.41, 3.6], "600 K": [0.0027, 0.027, 0.27, 2.5], "900 K": [0.0022, 0.022, 0.21, 2.0]}, "conductivity_over_relaxation_time_by_axis_1e18_per_ohm_m_s": {"best conducting": {"300 K": [0.0061, 0.061, 0.6, 5.1], "600 K": [0.0034, 0.034, 0.34, 3.1], "900 K": [0.0025, 0.025, 0.24, 2.3]}, "second": {"300 K": [0.0044, 0.044, 0.43, 3.6], "600 K": [0.0029, 0.029, 0.29, 2.7], "900 K": [0.0023, 0.023, 0.23, 2.2]}, "third": {"300 K": [0.002, 0.02, 0.2, 2.0], "600 K": [0.0019, 0.019, 0.19, 1.9], "900 K": [0.0017, 0.017, 0.17, 1.7]}}, "fermi_level_below_the_valence_band_top_eV": {"300 K": [-0.17, -0.11, -0.05, 0.02], "600 K": [-0.4, -0.28, -0.16, -0.03], "900 K": [-0.64, -0.46, -0.28, -0.09]}, "conductivity_mass_in_electron_masses": {"300 K": [6.8, 6.8, 6.9, 7.9], "600 K": [10, 10, 10, 11], "900 K": [13, 13, 13, 14]}, "seebeck_mass_in_electron_masses": {"300 K": [7.7, 7.7, 7.7, 7.6], "600 K": [6.2, 6.2, 6.2, 5.9], "900 K": [5.2, 5.2, 5.2, 5.0]}, "highest_power_factor_over_relaxation_time_1e10_W_per_m_K2_s": {"300 K": 11, "600 K": 13, "900 K": 13}, "doping_at_that_power_factor_per_cm3": {"300 K": 9e+20, "600 K": 1e+21, "900 K": 1e+21}, "seebeck_coefficient_at_that_power_factor_microvolt_per_K": {"300 K": 180, "600 K": 225, "900 K": 253}, "gap_of_these_bands_eV": 5.13}, "structure": {"cell": {"a": 6.676, "b": 6.736, "c": 7.867, "alpha": 73.07, "beta": 89.94, "gamma": 83.23}, "sites": [["La", "2i", 0.2541, 0.4673, 0.3861], ["La", "2i", 0.2564, 0.4738, 0.8802], ["La", "2i", 0.4563, 0.9923, 0.2507], ["Ta", "1a", 0, 0, 0], ["Ta", "1b", 0, 0, 0.5], ["O", "2i", 0.0602, 0.9839, 0.2545], ["O", "2i", 0.0785, 0.6875, 0.0667], ["O", "2i", 0.079, 0.6864, 0.5893], ["O", "2i", 0.2804, 0.0662, 0.9556], ["O", "2i", 0.2797, 0.068, 0.5109], ["O", "2i", 0.4377, 0.3534, 0.1622], ["O", "2i", 0.4496, 0.3666, 0.6586]], "relaxed_in": "r²SCAN", "starting_structure": "a guess, made by putting other elements into another crystal's structure, and relaxing or resizing it with learned potentials"}, "ground_state": {"method": "r²SCAN", "program": "dft", "energy_above_hull_meV_per_atom": 9, "magnetic_order": "none"}, "notes_on_the_results": {"notes": ["The holes are so heavy that they may hop rather than move in bands, which the calculation assumes.", "The bands are r²SCAN's, corrected by a fit to HSE06's own levels at 40 k-points. Near the edges the fit misses a point that is left out of it by about 2 meV, on average.", "The bands have a gap of 5.13 eV, against a gap of 4.07 eV in r²SCAN with spin–orbit coupling. HSE06 places f bands only roughly, so these results would be unreliable if the narrow f bands of La lay near a band edge, which this calculation doesn't tell.", "Within 0.3 eV of their top, the valence bands have maxima at a point near k = (0.25, 0.02, 0.02) (2 valleys), at Γ (one valley, 0.03 eV lower), at a point near k = (0.5, 0.27, −0.06) (2 valleys, 0.17 eV lower) and at the zone-boundary point k = (0.5, 0.5, 0) (one valley, 0.24 eV lower). Here k is in the reciprocal axes of the conventional cell. Valleys with a barrier of under 15 meV between them count as one.", "The highest power factor is sought among the dopings of 10¹⁷ to 10²¹ per cm³ that give the coefficient the carriers' own sign, and leave the Fermi level within 0.5 eV of the gap. At 600 and 900 K it is still rising at one of those limits.", "The remaining notes are on the crystal's structure and ground state.", "The crystal lies 9 meV per atom above another structure of this formula, one from the Materials Project in space group Cmcm."]}, "run_times": {"this_property": ["r²SCAN+SOC single point with band energies, 8 runs (22 atoms, 36 k-points): from 19 s (bands at 4 k-points) to 72 s (bands at 59 k-points) on 16 vCPUs (AMD EPYC), summing to 6.8 min.", "Gaussian-process model of a hybrid's correction to the bands, 3 runs: 2 to 3 s each on 4 vCPUs (AMD EPYC), summing to 7 s.", "HSE06+SOC single point with band energies, 4 runs (22 atoms, 18 k-points, light settings): from 91 s to 1.8 min (both of those: bands at 6 k-points) on 32 vCPUs (AMD EPYC), summing to 6.7 min.", "BoltzTraP2, band interpolation and Boltzmann transport (22 atoms, 23 bands, 293 irreducible k-points): 9 s on 4 vCPUs (AMD EPYC).", "BoltzTraP2, band interpolation and search for valleys (22 atoms, 23 bands, 293 irreducible k-points): 3 s on 4 vCPUs (AMD EPYC).", "Together these used 5.4 vCPU-hours."]}}